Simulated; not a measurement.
{"formula": "Ba3Au4Zn7", "space_group": "C2/m", "property": "plasma frequency and Fermi velocity", "method": {"name": "r²SCAN", "program": "The DFT code and BoltzTraP2 26.3.1", "known_error": "In our tests on 28 metals, its plasma frequencies missed the measured ones by 13% in the median and were mostly too high, most of all in the magnets Fe and FeSn, at 1.7 and 2.6 times the measured."}, "notes": ["BoltzTraP2 interpolated the bands from 3851 irreducible k-points. The sums over the Fermi surface are at 300 K, without spin–orbit coupling. The plasma frequency is Drude's, unscreened. All electrons are taken to have one mean free path λ, which isn't calculated. Correlations that make electrons heavier are left out."], "structure": {"cell": {"a": 17.125, "b": 4.397, "c": 9.678, "beta": 119.83}, "sites": [["Ba", "2a", 0, 0, 0], ["Ba", "4i", 0.2919, 0, 0.3205], ["Au", "4i", 0.1233, 0, 0.8296], ["Au", "4i", 0.3673, 0, 0.7378], ["Zn", "2c", 0, 0, 0.5], ["Zn", "4i", 0.0988, 0, 0.3804], ["Zn", "4i", 0.3252, 0, 0.9891], ["Zn", "4i", 0.4909, 0, 0.3218]], "relaxed_in": "r²SCAN", "starting_structure": "a calculated one from the Alexandria database"}, "values": {"plasma_frequency_eV": 3.55, "rms_fermi_velocity_1e5_m_per_s": 4.94, "resistivity_times_mean_free_path_1e-16_ohm_m2": 21.2, "lowest_plasma_frequency_eV": 2.74, "highest_plasma_frequency_eV": 4.5, "resistivity_times_mean_free_path_along_best_axis_1e-16_ohm_m2": 14.2, "resistivity_times_mean_free_path_along_worst_axis_1e-16_ohm_m2": 33.2}, "ground_state": {"method": "r²SCAN", "program": "dft", "energy_above_hull_meV_per_atom": 64, "magnetic_order": "none"}, "notes_on_the_results": {"notes": ["The plasma frequency is 4.50 eV along b, 3.19 at 8° from [10−1] and 2.74 at 27° from [101], with a root mean square of 3.55. On their own k-mesh, these sums have 0.45 states per eV and atom at the Fermi level.", "The resistivity times λ is 14.2 × 10⁻¹⁶ Ω m² along b, 24.5 at 10° from [10−1] and 33.2 at 24° from [101], with a harmonic mean of 21.2."]}, "run_times": {"this_property": ["r²SCAN single point with band energies, 13 runs (14 atoms, 144 k-points): from 16 s (bands at 69 k-points) to 1.9 min (bands at 963 k-points) on 16 vCPUs, summing to 14 min.", "BoltzTraP2, band interpolation and Boltzmann transport, 4 runs (14 atoms, 7 bands): from 3 s (69 irreducible k-points) to 13 s (1,403 irreducible k-points) on 4 vCPUs (Intel Xeon), summing to 25 s.", "BoltzTraP2, band interpolation and Boltzmann transport (14 atoms, 7 bands, 3,851 irreducible k-points): 33 s on 32 vCPUs (AMD EPYC).", "Together these used 4.1 vCPU-hours."]}}